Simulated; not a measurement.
{"step": "Al(CH3CH(CH2)CH3)2(hfac)* → Al(CH3CH(CH2)CH3)(hfac)* + CH3CH(CH2)CH3*", "abbreviations": {"CH3CH(CH2)CH3": "isobutyl, C4H9", "hfac": "hexafluoroacetylacetonate, C5HO2F6"}, "face": "θ-CuAl₂(101)", "about": "Part of a network of reactions for the thermal atomic layer deposition of CuAl2 on itself. The slab was cut from the crystal at rev-vdW-DF2's lattice (a = 6.044, c = 4.870 Å), and is 6.3 Å thick, with its lowest 42% of atoms held and Al and Cu outermost. In rev-vdW-DF2 its surface energy is 20% above that of the lowest face that was tried, (001), at chemical potentials midway between those of the film's equilibria with its two neighbouring solids. In rev-vdW-DF2's tests of this slab with Cl, CO and an adatom, a finer k-mesh than the energies' moved an energy of adsorption by up to 0.03 eV (2.5%), a wider cell (where the site was the same) by 0.01 eV (1.1%), and more held layers by 0.11 eV (10.4%), where the percentages are of those energies' mean size. By rev-vdW-DF2's static energies this ending would take up more Al even at the film's Al-poor limit, so a lone fragment here binds to a face that would probably be partly covered. The film is taken to be this form of the crystal, though it may grow in another, or be amorphous.", "method": "Plane-wave PAW DFT in our DFT code. rev-vdW-DF2 made the structures and vibrations, from starts that learned potentials proposed, and r²SCAN+rVV10, optB88-vdW and RPBE are single points on those structures. optB88-vdW is close kin to rev-vdW-DF2, so their agreement shows little, and RPBE has no dispersion, so it binds large fragments too weakly. A star marks what is adsorbed. Each fragment is alone in its cell on a clean face, where a film that grows is crowded and rough. Energies are electronic, with no zero-point energy unless they say so. The slab is Al64Cu32, with its lowest 40 atoms held, in a cell of 1.88 nm² by 27.5 Å, with a dipole correction. Its k-mesh is 2×2 shifted for structures and 2×2 shifted for energies, which are extrapolated from a Gaussian smearing of 0.2 eV. Each energy had a search for lower electronic states. rev-vdW-DF2's also tested for a magnet, and the other methods have spin only where it found one. Wavenumbers are with the slab held still, so by the reduced mass the stretch of a bond to one of its atoms is too low, by up to about half where that atom is much the lighter. Reactants and products are each at their lowest found, and apart, from runs that aren't among those timed here. Free molecules and solids were relaxed in rev-vdW-DF2 too, in cells and meshes of their own, and each method has one cutoff for them and the slab. Atoms count as bonded within 1.22 times the sum of their covalent radii plus 0.1 Å, and hollows of different stacking aren't told apart.", "search": "The learned potential PET-MAD began 18 scans and 40 guesses with the bonds half made, and refined the lowest, which it also tried at 24 other places. Another learned potential climbed from 32 copies of the lowest tops. A second search began from a low pose of Al(CH3CH(CH2)CH3)2(hfac)* that DFT had relaxed, and DFT also tried pulling that apart. DFT tried 3 of the lowest paths, and a lower one may exist. Moves between sites and conformers are taken to be faster than the step. One calculator jumped between all these structures, which is the likely cause of any warning on its trajectory's energy.", "known_errors": ["Against 15 barriers of small molecules on Ru, Rh, Ir and NiAl, derived from measurements (three are those of functionals that match molecular beams, one of them RPBE), the mean absolute error was 0.41 eV (46% of the mean size) in rev-vdW-DF2, 0.50 (55%) in r²SCAN+rVV10, 0.35 (39%) in optB88-vdW and 0.16 (18%) in RPBE. On average rev-vdW-DF2 put the 7 from the gas 0.56 eV (77%) too low, the 5 splittings on the surface 0.29 eV (31%) too low and the 3 recombinations 0.28 eV (22%) too high. In rev-vdW-DF2, 29 differences between them of over 0.2 eV (0.87 on average) were 58% off, and 86% had the right sign. So rev-vdW-DF2 missed our pass mark (0.2 eV and 25%, with differences under 50% off and 85% right in sign). RPBE met it. Trends between faces are barely tested. No measured case had a halogen, a precursor or a large ligand, or was on Mo or a silicide.", "In all 26 whole reactions that were checked against tabulated enthalpies (of metal halides, carbonyls and RuO₄), all four methods put the way from the gaseous precursor to the film too far uphill, by a mean 1.6 to 1.9 eV a molecule (47% to 57% of the mean size). Their spread doesn't show this error, and how it's shared among the steps is unknown.", "A random 162 steps were searched again on PET-MAD alone, about three times as hard and from another seed. In rev-vdW-DF2 its top was over 0.1 eV lower (about 14% of a typical barrier) in 24, and that much higher in 11. Only 10 of the lower ones were converged saddles that lead to the products, and those were at most 0.5 eV lower.", "As a test of the program alone, VASP made r²SCAN+rVV10 single points on the same structures for 1099 steps of smaller fragments without spin. Its barriers differed from our DFT code's by a mean 0.004 eV (0.6% of their mean size), and by at most 0.03."], "outcome": "On the lowest proposed path DFT found no saddle, and its start relaxed straight to the products. The top is no stationary point: DFT relaxed it with its reacting coordinates held where PET-MAD's path was highest, and with springs on any other bond within the adsorbate that was about to part.", "top_above_the_reactants_eV": {"r²SCAN+rVV10": 0.3, "optB88-vdW": 0.38, "RPBE": 0.33}, "top_above_the_free_molecule_eV": {"r²SCAN+rVV10": -1.81, "optB88-vdW": -1.78, "RPBE": 0.78, "signs": "differ, but only by RPBE's"}, "reaction_energy_eV": {"rev-vdW-DF2": -0.53, "r²SCAN+rVV10": -0.63, "optB88-vdW": -0.49, "RPBE": -0.72, "range": "0.23 eV, 39% of their mean size (0.14 eV without RPBE)", "signs": "agree"}, "rates": {"about": "By transition-state theory, at kT/h over the highest in free energy of the top and the two sides, with no tunnelling, diffusion or count of equivalent paths. Where two fragments meet, a constant is per site, and is to be multiplied by both coverages. The adsorbate's atoms vibrate harmonically on a rigid slab, with imaginary modes and those under 50 cm⁻¹ raised to that, which understates the entropy of what is loosely bound.", "°C": [200, 300, 400], "forward": {"rev-vdW-DF2_zero_point_change_to_the_top_eV": -0.03, "rev-vdW-DF2_prefactor_over_the_top_at_300_°C_per_s": "8.1e+12", "log10_rate_constant_per_s": {"rev-vdW-DF2": [9.0, 9.7, 10.2], "r²SCAN+rVV10": [9.9, 10.5, 10.8], "optB88-vdW": [9.1, 9.8, 10.2], "RPBE": [9.6, 10.2, 10.6], "range": [0.9, 0.8, 0.6], "range_without_RPBE": [0.9, 0.8, 0.6]}}, "backward": {"rev-vdW-DF2_zero_point_change_to_the_top_eV": -0.01, "rev-vdW-DF2_prefactor_over_the_top_at_300_°C_per_s": "1.4e+12", "log10_rate_constant_per_s": {"rev-vdW-DF2": [2.4, 4.1, 5.3], "r²SCAN+rVV10": [2.2, 4.0, 5.2], "optB88-vdW": [2.9, 4.5, 5.6], "RPBE": [1.0, 2.9, 4.3], "range": [1.9, 1.6, 1.3], "range_without_RPBE": [0.7, 0.5, 0.4]}}, "from_the_gas": {"about": "Of an ideal gas that is trapped at every collision, and then either leaves or takes this step, on 15 sites a nm².", "collisions_per_site_and_s_at_10_Pa": [4300.0, 3900.0, 3600.0], "log10_chance_per_collision": {"rev-vdW-DF2": [0.0, 0.0, 0.0], "r²SCAN+rVV10": [0.0, 0.0, 0.0], "optB88-vdW": [0.0, 0.0, 0.0], "RPBE": [-15.6, -14.1, -13.1], "range": [15.6, 14.1, 13.1], "range_without_RPBE": [0.0, 0.0, 0.0]}}}, "in_rev-vdW-DF2": {"apart": {"Al(CH3CH(CH2)CH3)2(hfac)*": "O to 1 Al (×2); C to 1 Cu", "Al(CH3CH(CH2)CH3)(hfac)*": "Al to 2 Al and 1 Cu; O to 1 Al (×2); C to 1 Al", "CH3CH(CH2)CH3*": "C to 1 Al"}, "along_the_path": {"top": {"eV_against_the_top_on_the_structures_mesh": 0.0, "parting_Al1–C15_Å": 2.68, "bonded": "C to 1 Al; C to 1 Cu; O to 1 Al"}, "after": {"eV_against_the_top_on_the_structures_mesh": -1.56, "parting_Al1–C15_Å": 4.22, "bonded": "C to 1 Al; O to 1 Al"}}, "at_the_top": {"bonds_to_the_slab_Å": {"C15–Al(s)": [2.05], "C32–Cu(s)": [2.08], "O33–Al(s)": [1.87]}, "own_bonds_Å": {"Al1–C2": 1.95, "C2–C5": 1.54, "C5–C7": 1.53, "C5–C11": 1.53, "C15–C18": 1.55, "C18–C20": 1.53, "C18–C24": 1.53, "Al1–O28": 1.74, "O28–C29": 1.34, "C29–C30": 1.35, "C30–C32": 1.49, "Al1–O33": 1.82, "C32–O33": 1.53, "C32–C34": 1.52, "C34–F35": 1.34, "C34–F36": 1.39, "C34–F37": 1.36, "C29–C38": 1.51, "C38–F39": 1.35, "C38–F40": 1.37, "C38–F41": 1.35}, "bader_charge_e": -1.48, "bader_charges_e": {"Al1": 2.36, "C2": -0.7, "C5": 0.1, "C7": 0.01, "C11": 0.01, "C15": -0.66, "C18": 0.08, "C20": 0.02, "C24": 0.03, "O28": -1.33, "C29": 0.6, "C30": -0.04, "C32": 0.15, "O33": -1.42, "C34": 1.67, "F35": -0.64, "F36": -0.63, "F37": -0.66, "C38": 1.73, "F39": -0.64, "F40": -0.64, "F41": -0.62}, "work_function_eV": {"clean": 4.58, "with_it": 4.49}, "d_band_centre_of_the_bonded_atoms_when_clean_eV": -3.3, "largest_move_of_a_slab_atom_Å": 0.56, "wavenumbers_cm-1": "28 33 40 44 50 54 58 62 67 71 76 82 83 92 110 117 126 134 137 155 164 217 226 230 250 253 266 281 285 293 297 309 344 363 372 379 381 411 445 484 494 501 537 545 561 571 590 646 666 667 672 697 712 728 763 776 796 798 841 867 893 894 904 934 941 943 955 966 981 1008 1015 1019 1050 1097 1100 1119 1127 1154 1160 1164 1178 1186 1187 1242 1295 1297 1306 1317 1344 1352 1355 1365 1371 1388 1398 1419 1427 1433 1436 1438 1446 1449 1450 1616 2739 2858 2883 2898 2899 2906 2915 2923 2938 2945 2968 2979 2980 2998 2999 3003 3008 3029 3073", "structure_Å": "Al1 0.00 0.00 3.13; C2 -0.42 1.38 4.45; H3 -0.96 0.80 5.21; H4 0.55 1.65 4.91; C5 -1.21 2.66 4.11; H6 -1.37 3.20 5.06; C7 -0.42 3.58 3.18; H8 -0.23 3.09 2.20; H9 0.55 3.86 3.61; H10 -0.97 4.51 2.97; C11 -2.59 2.33 3.54; H12 -3.18 3.24 3.38; H13 -3.16 1.67 4.21; H14 -2.51 1.82 2.56; C15 2.28 0.71 1.91; H16 2.06 -0.38 1.88; H17 1.40 1.31 2.24; C18 3.51 0.99 2.81; H19 4.41 0.78 2.20; C20 3.56 2.47 3.21; H21 4.50 2.70 3.74; H22 3.50 3.14 2.33; H23 2.72 2.72 3.87; C24 3.58 0.09 4.05; H25 4.51 0.30 4.61; H26 2.73 0.27 4.73; H27 3.58 -0.97 3.78; O28 0.73 -1.45 3.75; C29 0.46 -2.67 3.27; C30 -0.52 -2.99 2.39; H31 -0.64 -4.04 2.15; C32 -1.48 -2.04 1.76; O33 -0.91 -0.62 1.68; C34 -2.70 -1.88 2.65; F35 -3.29 -3.06 2.91; F36 -2.37 -1.31 3.87; F37 -3.65 -1.05 2.13; C38 1.41 -3.72 3.80; F39 1.14 -4.96 3.34; F40 2.70 -3.44 3.45; F41 1.38 -3.76 5.15; Al(s) 2.49 1.39 0.00; Cu(s) -1.94 -2.73 -0.15; Al(s) -1.50 -0.08 -0.01"}}, "notes": ["Whatever has over nine atoms other than H is in a wider cell than the rest. Each energy is taken against its own cell's clean slab.", "Another path has a saddle in rev-vdW-DF2, at +0.14 eV from this top.", "Past the top further bonds part, to give Al(CF2C(O)CHC(CF3)O)(CH3CH(CH2)CH3)F* + CH3CH(CH2)CH3*, so the path doesn't end at the equation's products, and any backward rate follows only from detailed balance.", "In RPBE the reactant lies above the free molecule at this structure, so that method's rates here mean little.", "No barrier was sought between the gas and its adsorbed state."], "doubts": ["Some of these results are doubtful; see the notes after them."], "notes_on_the_results": {"doubts": ["Al(CH3CH(CH2)CH3)2(hfac)* moves an atom of the slab by 0.81 Å, so it doesn't simply lie on the face as that was cut."]}, "run_times": ["a search for a fragment's poses with the learned potential PET-MAD (137 atoms): 1,952 s on 16 vCPUs (AMD EPYC).", "a search for a step's saddles with the learned potential PET-MAD, 2 runs (137 atoms): 2,422 to 5,177 s each on 16 vCPUs (AMD EPYC, Intel Xeon).", "rev-vdW-DF2 search for a saddle and its ends in our DFT code, with the learned potential PET-MAD choosing the steps, 3 runs (137 atoms): 2,044 to 7,169 s each on 16 vCPUs (Intel Xeon).", "rev-vdW-DF2 relaxation of a slab in our DFT code (96 atoms): 142 s on 16 vCPUs (Intel Xeon).", "rev-vdW-DF2 single point on a slab in our DFT code, with a search for lower electronic states, 3 runs (96 to 137 atoms): 43 to 471 s each on 16 vCPUs (AMD EPYC, Intel Xeon).", "r²SCAN+rVV10 single point on a slab in our DFT code, with a search for lower electronic states, 2 runs (96 to 137 atoms): 154 to 266 s each on 16 vCPUs (AMD EPYC, Intel Xeon).", "optB88-vdW single point on a slab in our DFT code, with a search for lower electronic states, 2 runs (96 to 137 atoms): 51 to 110 s each on 16 vCPUs (Intel Xeon).", "RPBE single point on a slab in our DFT code, with a search for lower electronic states, 2 runs (96 to 137 atoms): 25 to 56 s each on 16 vCPUs (AMD EPYC, Intel Xeon).", "searches for saddles and their ends with a learned potential, and not DFT (137 atoms): 40 s on one shared H100.", "rev-vdW-DF2 force constants of an adsorbate by finite differences in our DFT code, 7 runs (137 atoms): 804 to 1,835 s each on 16 vCPUs (AMD EPYC, Intel Xeon)."]}